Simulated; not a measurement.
{"material": "amorphous SiO₂/largely crystalline HfO₂ with an oxide layer of 50% Mg and 50% W", "family": "dipole layers between amorphous silica and largely crystalline hafnia", "design": {"dopant": "Mg", "codopant": "W", "share": 50}, "added_cations_1e14_per_cm2": {"Mg": 3.63, "W": 3.63}, "method": "Learned potentials made this structure. NEP89 quenched the two films, and PET-MAD relaxed them, and then, with every mass set to 25 u, melted the middle of the stack at 5000 K, held it at 3200 K for 4.5 ps, cooled it to 1400 K in 9 ps and then to 100 K, and relaxed it. r²SCAN at 500 eV (PAW, Γ point, dipole correction) then relaxed it for up to 12 steps, towards 0.12 eV/Å. Atoms tagged 0 stayed where the potentials put them, and those tagged 2 moved as one body. The undoped stacks' and crystalline oxides' values were calculated beforehand in the DFT code, with the same PAW files. A threshold shift is the vacuum step of a blank, which is the same stack with a layer of HfO₂, less this stack's.", "check_against_measurements": "This method missed its check: for six elements, differences between mean shifts were 0.32 V off, where 0.25 was allowed and predicting no change gives 0.44. That supports a large change's direction, and not its size. The other quantities are unchecked. No measured shift was compared for W.", "limits": "There is no silicon channel, gate metal or fixed charge, and the layer was put at the interface by hand. The potentials have no explicit long-range electrostatics. PET-MAD's energies favour large dipoles more than r²SCAN's do, so it probably exaggerates differences between layers. The slab's free faces can set its gap. The melt's height is fixed by an assumed volume for each oxide, which the added thickness mostly repeats.", "note": "This is one small glass. Its step scatters from glass to glass by 0.6 to 1.2 V, depending on the layer, so only the mean of many is a prediction. A state's shares are as the DFT code divides it among the atoms, and another division would give other shares.", "zero_of_the_shifts": "The blank only adds HfO₂ to HfO₂, which should shift nothing, yet its vacuum step lies 0.26 ± 0.05 V from that of the stack with no layer, for an unknown cause. So the zero of these shifts is unsure by about that much, and those from the blank were mostly more negative than the measured ones. This layer's mean shift is negative from the blank and positive from the stack with no layer, so the calculation doesn't show which way it moves a threshold.", "threshold_shift_of_all_cells_V": {"mean": -0.218, "standard_error": 0.084, "cells": 128, "mean_from_the_stack_with_no_layer": 0.047}, "r2SCAN": {"vacuum_step_hafnia_less_silica_eV": -0.638, "slab_gap_eV": 2.457, "highest_filled_state_shares": {"O": 0.95, "Si": 0.0, "Hf": 0.05, "Mg": 0.0, "W": 0.0}, "lowest_empty_state_shares": {"O": 0.37, "Si": 0.03, "Hf": 0.0, "Mg": 0.0, "W": 0.59}, "threshold_shift_V": -0.389, "largest_force_left_eV_per_angstrom": 0.11, "dopants": {"Mg": {"effective_coordination_number": 3.84, "oxygen_bond_angstrom": 1.996, "share_of_its_oxygens_on_Si": 0.24, "share_of_its_oxygens_on_Hf": 0.71}, "W": {"effective_coordination_number": 4.36, "oxygen_bond_angstrom": 1.822, "share_of_its_oxygens_on_Si": 0.32, "share_of_its_oxygens_on_Hf": 0.53}}, "Si_O_Si_bridges": 43, "oxygens_on_one_Si": 10, "O_O_bonds": 0}, "structure_from_the_learned_potentials": {"cell_angstrom": [10.5, 10.5, 29.0], "elements": "O Si O Si O O O O O O Si O Si O O O O Si O Si O O O Si O O Si O O O O Si Si Si O O Si O Si O O O O O O O Si Si Si O Si O Si Si O Si O O O O Si O Si Si O O O O O O Si O O Hf O O O O O O O Hf O O Hf O O Hf Hf Hf Hf O O O O O Hf O O O O O Hf O Hf Hf Hf O Hf O Hf Hf O O O Hf O Hf Hf O O O O Hf O O O O O O Hf O O Hf O O Hf O O Hf Hf O O O O O O O O Mg O O Mg W O O O O O Mg Mg O O O W W O W", "tags": "100011000101101101011011100110011111000111001110001001111000010000000100112112122211122211122211212112212121122112112112212212222112221121122211111111111111111111111111", "positions_angstrom": [[1.231, 3.442, 9.935], [8.499, 0.38, 6.244], [6.005, 5.307, 7.836], [9.253, 5.872, 6.779], [4.498, 3.942, 9.77], [7.05, 3.737, 9.608], [2.183, 1.842, 8.025], [8.112, 10.235, 7.687], [0.698, 2.908, 6.105], [6.242, 8.898, 8.942], [9.8, 2.844, 6.952], [9.273, 5.183, 10.056], [0.991, 2.04, 9.121], [5.594, 0.103, 7.218], [0.537, 2.563, 12.326], [9.062, 0.386, 11.835], [1.512, 9.627, 7.694], [6.51, 8.124, 10.325], [10.091, 1.973, 8.288], [8.953, 6.736, 9.647], [1.782, 6.843, 13.995], [7.318, 10.379, 5.232], [6.914, 0.662, 9.9], [1.386, 3.762, 11.533], [5.044, 8.069, 11.044], [7.854, 5.862, 5.947], [1.434, 7.113, 5.93], [9.853, 7.212, 13.114], [2.748, 8.369, 9.672], [1.994, 0.681, 5.664], [9.397, 4.352, 7.318], [2.034, 8.447, 13.672], [10.053, 1.647, 11.377], [8.234, 4.106, 10.635], [7.508, 7.501, 16.666], [3.628, 8.645, 13.223], [5.011, 2.874, 6.029], [5.503, 6.865, 5.729], [4.252, 7.87, 5.737], [7.329, 6.783, 10.077], [6.356, 9.625, 18.191], [0.613, 0.976, 10.315], [9.069, 6.907, 8.043], [4.816, 9.271, 5.021], [9.838, 7.88, 10.215], [0.9, 5.233, 11.985], [4.437, 4.024, 11.402], [2.5, 8.381, 8.085], [2.096, 2.129, 6.42], [8.59, 2.023, 6.222], [0.437, 6.099, 13.305], [5.71, 4.23, 5.448], [5.738, 3.947, 8.713], [6.256, 4.632, 12.789], [5.541, 3.186, 12.311], [7.433, 0.131, 11.384], [7.711, 4.634, 12.082], [1.685, 7.072, 7.549], [0.053, 6.23, 5.811], [9.991, 10.393, 5.938], [1.025, 9.971, 6.163], [2.955, 3.665, 11.888], [6.66, 10.376, 8.4], [6.28, 5.552, 6.235], [3.852, 8.416, 7.204], [5.303, 1.534, 5.147], [3.381, 3.003, 5.995], [5.571, 2.79, 7.574], [1.128, 8.597, 5.335], [1.468, 9.472, 14.702], [5.718, 0.02, 5.595], [2.946, 6.941, 5.244], [9.82, 5.544, 18.375], [6.494, 1.179, 19.751], [6.424, 9.292, 22.159], [1.139, 5.42, 20.31], [1.212, 0.212, 20.021], [6.422, 4.045, 22.16], [6.534, 3.23, 19.681], [8.174, 3.719, 23.971], [8.174, 8.971, 23.972], [4.672, 5.16, 22.454], [1.504, 4.712, 16.534], [10.2, 3.154, 17.107], [8.243, 3.98, 18.788], [9.923, 9.294, 22.156], [1.18, 1.277, 23.919], [8.172, 10.408, 22.446], [1.241, 9.409, 18.317], [0.984, 4.186, 18.653], [6.213, 5.444, 16.273], [9.926, 1.319, 21.965], [4.674, 1.277, 23.918], [2.92, 4.047, 22.161], [2.942, 5.329, 18.487], [6.705, 1.64, 15.299], [4.674, 10.407, 22.447], [4.676, 7.757, 19.316], [1.171, 3.717, 23.979], [9.84, 2.02, 14.984], [6.444, 5.427, 18.362], [6.423, 6.57, 21.969], [2.922, 7.823, 23.551], [8.16, 0.181, 20.356], [2.922, 2.57, 23.546], [2.84, 6.768, 19.813], [9.923, 2.573, 23.547], [2.57, 2.953, 19.19], [8.406, 1.929, 16.428], [1.169, 8.97, 23.973], [1.173, 5.158, 22.453], [9.812, 6.898, 19.795], [8.383, 10.231, 16.572], [2.926, 1.324, 21.959], [7.685, 3.875, 16.739], [3.142, 1.074, 19.678], [4.669, 3.717, 23.975], [6.32, 6.644, 19.918], [4.488, 8.734, 17.454], [9.926, 4.042, 22.16], [8.166, 1.28, 23.916], [7.882, 7.863, 19.469], [1.179, 6.53, 23.923], [1.172, 10.41, 22.446], [4.166, 1.352, 14.123], [2.928, 6.573, 21.966], [2.922, 9.298, 22.164], [9.923, 6.569, 21.969], [8.175, 6.529, 23.924], [9.796, 8.502, 18.199], [4.616, 3.898, 18.728], [6.421, 1.32, 21.96], [4.674, 8.967, 23.972], [6.424, 7.821, 23.551], [1.146, 7.914, 19.886], [8.16, 5.448, 20.358], [9.923, 7.826, 23.548], [4.777, 1.887, 18.626], [4.652, 5.326, 20.36], [6.421, 2.572, 23.544], [8.175, 5.159, 22.451], [4.673, 6.527, 23.928], [3.729, 0.077, 11.121], [4.781, 0.143, 20.41], [4.816, 7.0, 16.425], [1.547, 8.784, 12.086], [0.505, 0.325, 17.252], [6.497, 0.412, 12.703], [6.349, 5.057, 14.32], [3.061, 6.017, 16.644], [9.997, 3.181, 19.587], [4.668, 4.328, 16.765], [0.923, 0.623, 15.413], [7.989, 8.851, 17.664], [8.962, 2.676, 10.825], [7.466, 9.014, 11.321], [1.862, 2.437, 15.1], [5.186, 9.752, 15.594], [5.072, 5.457, 11.941], [9.974, 8.652, 11.863], [9.818, 1.25, 19.925], [2.566, 7.835, 17.629], [8.124, 1.798, 18.386], [10.495, 4.849, 14.321], [5.617, 0.536, 14.399], [0.548, 3.52, 15.474], [3.18, 10.202, 18.171], [3.417, 8.932, 11.336]]}, "structure_after_r2SCAN": {"cell_angstrom": [10.5, 10.5, 29.0], "elements": "O Si O Si O O O O O O Si O Si O O O O Si O Si O O O Si O O Si O O O O Si Si Si O O Si O Si O O O O O O O Si Si Si O Si O Si Si O Si O O O O Si O Si Si O O O O O O Si O O Hf O O O O O O O Hf O O Hf O O Hf Hf Hf Hf O O O O O Hf O O O O O Hf O Hf Hf Hf O Hf O Hf Hf O O O Hf O Hf Hf O O O O Hf O O O O O O Hf O O Hf O O Hf O O Hf Hf O O O O O O O O Mg O O Mg W O O O O O Mg Mg O O O W W O W", "tags": "100011000101101101011011100110011111000111001110001001111000010000000100112112122211122211122211212112212121122112112112212212222112221121122211111111111111111111111111", "positions_angstrom": [[1.251, 3.434, 9.92], [8.499, 0.38, 6.244], [6.005, 5.307, 7.836], [9.253, 5.872, 6.779], [4.511, 3.91, 9.768], [7.076, 3.723, 9.567], [2.183, 1.842, 8.025], [8.112, 10.235, 7.687], [0.698, 2.908, 6.105], [6.262, 8.888, 8.93], [9.8, 2.844, 6.952], [9.319, 5.149, 10.019], [0.996, 2.037, 9.113], [5.594, 0.103, 7.218], [0.558, 2.551, 12.298], [9.095, 0.367, 11.806], [1.512, 9.627, 7.694], [6.561, 8.102, 10.299], [10.091, 1.973, 8.288], [9.006, 6.711, 9.642], [1.852, 6.844, 13.957], [7.318, 10.379, 5.232], [6.922, 0.658, 9.887], [1.435, 3.731, 11.518], [5.099, 7.974, 11.017], [7.854, 5.862, 5.947], [1.434, 7.113, 5.93], [9.941, 7.218, 13.055], [2.782, 8.344, 9.665], [1.994, 0.681, 5.664], [9.397, 4.352, 7.318], [2.104, 8.443, 13.627], [10.069, 1.641, 11.36], [8.256, 4.092, 10.596], [7.637, 7.6, 16.522], [3.704, 8.602, 13.186], [5.011, 2.874, 6.029], [5.503, 6.865, 5.729], [4.252, 7.87, 5.737], [7.386, 6.768, 10.063], [6.44, 9.698, 18.056], [0.628, 0.965, 10.297], [9.069, 6.907, 8.043], [4.816, 9.271, 5.021], [9.913, 7.832, 10.215], [1.019, 5.226, 11.95], [4.46, 3.959, 11.4], [2.5, 8.381, 8.085], [2.096, 2.129, 6.42], [8.59, 2.023, 6.222], [0.518, 6.101, 13.256], [5.71, 4.23, 5.448], [5.738, 3.947, 8.713], [6.286, 4.635, 12.74], [5.614, 3.159, 12.274], [7.464, 0.121, 11.358], [7.733, 4.651, 12.024], [1.685, 7.072, 7.549], [0.053, 6.23, 5.811], [9.991, 10.393, 5.938], [1.025, 9.971, 6.163], [2.993, 3.544, 11.878], [6.66, 10.376, 8.4], [6.28, 5.552, 6.235], [3.852, 8.416, 7.204], [5.303, 1.534, 5.147], [3.381, 3.003, 5.995], [5.571, 2.79, 7.574], [1.128, 8.597, 5.335], [1.543, 9.501, 14.63], [5.718, 0.02, 5.595], [2.946, 6.941, 5.244], [9.915, 5.678, 18.257], [6.575, 1.335, 19.656], [6.511, 9.464, 22.043], [1.222, 5.567, 20.192], [1.296, 0.356, 19.898], [6.508, 4.217, 22.045], [6.619, 3.374, 19.567], [8.261, 3.891, 23.856], [8.261, 9.142, 23.856], [4.759, 5.331, 22.338], [1.609, 4.771, 16.433], [10.277, 3.232, 17.029], [8.329, 4.119, 18.67], [10.009, 9.465, 22.04], [1.267, 1.448, 23.803], [8.259, 10.58, 22.33], [1.329, 9.533, 18.204], [1.063, 4.312, 18.564], [6.306, 5.571, 16.184], [10.013, 1.49, 21.849], [4.761, 1.448, 23.802], [3.007, 4.218, 22.045], [3.029, 5.466, 18.377], [6.745, 1.783, 15.23], [4.761, 10.578, 22.331], [4.758, 7.884, 19.212], [1.258, 3.888, 23.863], [9.921, 2.09, 14.896], [6.535, 5.563, 18.25], [6.51, 6.741, 21.854], [3.009, 7.994, 23.435], [8.238, 0.323, 20.232], [3.009, 2.742, 23.43], [2.923, 6.905, 19.704], [10.01, 2.744, 23.431], [2.653, 3.091, 19.086], [8.482, 2.028, 16.34], [1.255, 9.142, 23.857], [1.26, 5.329, 22.338], [9.901, 7.037, 19.674], [8.443, 10.345, 16.432], [3.012, 1.495, 21.843], [7.777, 3.998, 16.636], [3.224, 1.213, 19.561], [4.756, 3.889, 23.859], [6.41, 6.782, 19.809], [4.56, 8.852, 17.366], [10.013, 4.214, 22.044], [8.253, 1.452, 23.8], [7.961, 7.993, 19.336], [1.266, 6.701, 23.807], [1.258, 10.581, 22.33], [4.2, 1.44, 14.06], [3.014, 6.744, 21.851], [3.008, 9.469, 22.048], [10.009, 6.74, 21.853], [8.262, 6.7, 23.809], [9.885, 8.617, 18.081], [4.693, 4.038, 18.616], [6.508, 1.491, 21.844], [4.761, 9.138, 23.856], [6.511, 7.992, 23.435], [1.237, 8.056, 19.778], [8.246, 5.599, 20.237], [10.01, 7.997, 23.432], [4.856, 2.029, 18.51], [4.742, 5.471, 20.244], [6.508, 2.743, 23.428], [8.262, 5.33, 22.336], [4.76, 6.698, 23.813], [3.869, 0.014, 11.07], [4.868, 0.289, 20.29], [4.905, 7.121, 16.341], [1.627, 8.776, 12.043], [0.572, 0.426, 17.131], [6.547, 0.419, 12.669], [6.402, 5.096, 14.248], [3.152, 6.125, 16.535], [10.079, 3.324, 19.495], [4.761, 4.453, 16.659], [0.995, 0.682, 15.297], [8.081, 8.958, 17.532], [8.972, 2.659, 10.809], [7.499, 9.007, 11.288], [1.953, 2.48, 15.024], [5.259, 9.85, 15.492], [5.052, 5.41, 11.921], [10.056, 8.672, 11.831], [9.905, 1.387, 19.813], [2.641, 7.959, 17.506], [8.217, 1.935, 18.286], [10.548, 4.866, 14.246], [5.669, 0.661, 14.345], [0.643, 3.565, 15.412], [3.264, 10.335, 18.057], [3.505, 8.881, 11.307]]}, "run_times": ["melt and quench of 2 cells with the learned potential PET-MAD, 64 runs (168 atoms): 2,163 to 6,279 s each on 4 vCPUs (AMD EPYC, Intel Xeon).", "r²SCAN relaxation, 128 runs (168 atoms): 108 to 1,215 s each on 16 vCPUs (AMD EPYC, Intel Xeon).", "HSE06 single point, 4 runs (168 atoms): 489 to 774 s each on 16 vCPUs (AMD EPYC)."]}